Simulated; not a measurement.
{"formula": "LaSc3Cu8", "space_group": "P3m1", "property": "electric field gradients and quadrupole couplings", "method": {"name": "r²SCAN", "program": "dft", "known_error": "In our tests on 74 crystals, 83 quadrupole couplings of various elements lay typically 10% from the measured ones, and within 25% four times in five, though small ones can be far off."}, "notes": ["The gradients are for atoms at rest. Vzz is the tensor's principal value of largest size. A coupling is the size of eQVzz/h, for the isotope's tabulated quadrupole moment Q (Stone, IAEA, INDC(NDS)-0833, 2021). A site's number counts its element's sites in the structure's order."], "caution": "Some of these results are doubtful; see the notes after them.", "structure": {"cell": {"a": 5.098, "c": 8.339}, "sites": [["La", "1a", 0, 0, 0], ["Sc", "1a", 0, 0, 0.4022], ["Sc", "1b", "1/3", "2/3", 0.4888], ["Sc", "1b", "1/3", "2/3", 0.8623], ["Cu", "1c", "2/3", "1/3", 0.4321], ["Cu", "1c", "2/3", "1/3", 0.9362], ["Cu", "3d", 0.4986, 0.5014, 0.1967], ["Cu", "3d", 0.8309, 0.1691, 0.6794]], "relaxed_in": "r²SCAN", "starting_structure": "a calculated one from the Alexandria database"}, "values": {"sites": {"La": {"Vzz_1e21_V_per_m2": -3.6, "asymmetry": 0.0, "isotope": "139La", "quadrupole_coupling_size_MHz": 17.9, "highest_NQR_line_MHz": 3.84}, "Sc1": {"Vzz_1e21_V_per_m2": -0.28, "asymmetry": 0.0, "isotope": "45Sc", "quadrupole_coupling_size_MHz": 1.5, "highest_NQR_line_MHz": 0.322}, "Sc2": {"Vzz_1e21_V_per_m2": -0.62, "asymmetry": 0.0, "isotope": "45Sc", "quadrupole_coupling_size_MHz": 3.3, "highest_NQR_line_MHz": 0.707}, "Sc3": {"Vzz_1e21_V_per_m2": 0.01}, "Cu1": {"Vzz_1e21_V_per_m2": -3.24, "asymmetry": 0.0, "Vzz_axis": "along c", "isotope": "63Cu", "quadrupole_coupling_size_MHz": 17.2, "highest_NQR_line_MHz": 8.62}, "Cu2": {"Vzz_1e21_V_per_m2": -4.54, "asymmetry": 0.0, "Vzz_axis": "along c", "isotope": "63Cu", "quadrupole_coupling_size_MHz": 24.2, "highest_NQR_line_MHz": 12.1}, "Cu3": {"Vzz_1e21_V_per_m2": 3.44, "asymmetry": 0.8, "Vzz_axis": "at right angles to c", "isotope": "63Cu", "quadrupole_coupling_size_MHz": 18.3, "highest_NQR_line_MHz": 10.1}, "Cu4": {"Vzz_1e21_V_per_m2": -2.53, "asymmetry": 0.82, "Vzz_axis": "at right angles to c", "isotope": "63Cu", "quadrupole_coupling_size_MHz": 13.5, "highest_NQR_line_MHz": 7.44}}}, "ground_state": {"method": "r²SCAN", "program": "dft", "energy_above_hull_meV_per_atom": 54, "magnetic_order": "none"}, "notes_on_the_results": {"notes": ["By Löwdin's projections, Cu1's d orbitals hold 9.73 electrons, and dxy + dx²−y² − (dxz + dyz)/2 − dz² is −0.03, with z along the axis of Vzz; Cu2's d orbitals hold 9.71 electrons, and dxy + dx²−y² − (dxz + dyz)/2 − dz² is −0.02, with z along the axis of Vzz; Cu3's d orbitals hold 9.72 electrons, and dxy + dx²−y² − (dxz + dyz)/2 − dz² is +0.01, with z along the axis of Vzz. These counts move charge from anions to cations, so they compare only between sites with like neighbours, and to about 0.03 electron. A positive imbalance makes Vzz more positive, but uneven p orbitals, which aren't counted, often outweigh it.", "At La, Sc1, Sc2 and Sc3, a coarser mesh of k-points may change the gradient by up to a quarter, or by 0.04 × 10²¹ V/m² where it is small.", "At Sc3 the asymmetry comes out as 0.00, and 45Sc's coupling and highest NQR line as 0.053 and 0.011 MHz. Only Vzz is given as a value, and it shows only that the gradient is near zero, since in a metal so small a one may be mostly the k-mesh's noise.", "Where the asymmetry is near 1, Vzz's sign and axis say little."]}, "run_times": {"this_property": ["r²SCAN single point with electric field gradients (12 atoms, 1,352 k-points): 72 s on 16 vCPUs (Intel Xeon).", "r²SCAN single point with electric field gradients (12 atoms, 576 k-points): 93 s on 4 vCPUs (Intel Xeon).", "r²SCAN single point (12 atoms, 576 k-points): 2.1 min on 4 vCPUs (Intel Xeon).", "Together these used 34 vCPU-minutes."]}}